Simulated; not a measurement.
{"formula": "Sr2YIrO6", "space_group": "Fm-3m", "property": "Mössbauer parameters", "of": {"nucleus": "193Ir"}, "method": {"name": "r²SCAN", "program": "dft", "known_error": "In our tests its isomer shifts missed 7 measured ones by 0.12 mm/s on average, of a range of 2.5, but none was in an alloy."}, "notes": ["The parameters are for atoms at rest. They are calculated with harder PAW data than usual. Velocities are for the γ ray of 73 keV.", "The hyperfine field rests on the calculated magnetic order, leaves out its orbital and dipolar parts, which can be as large, and isn't given as a value. It has hardly been tested at this nucleus, and may be several times off.", "The isomer shift is against Ir metal, from the density at the nucleus by a straight line that is fitted to the measured shifts of 7 sites. So few sites make the known error itself unsure, and five of them are complex ions, which we calculated in salts of our own choice.", "The values leave out spin–orbit coupling.", "The remaining notes are on the crystal's structure and ground state.", "Without a U, r²SCAN can turn an insulating oxide or halide with moments into a metal.", "The magnetic orders were compared without spin–orbit coupling, which is strong on Ir, and can change which is lowest.", "r²SCAN can give a metal moments that are too large, or that the real one lacks, and can choose the wrong order."], "caution": "The crystal's structure or ground state is in some doubt; see the notes after the results.", "values": {"sites": {"Ir": {"isomer_shift_mm_per_s": 0.16, "quadrupole_splitting_mm_per_s": 0, "contact_hyperfine_field_T": null}}}, "structure": {"cell": {"a": 8.234}, "sites": [["Sr", "8c", 0.25, 0.25, 0.25], ["Y", "4a", 0, 0, 0], ["Ir", "4b", 0.5, 0.5, 0.5], ["O", "24e", 0.2641, 0, 0]], "relaxed_in": "r²SCAN", "starting_structure": "a calculated one from the Open Quantum Materials Database"}, "ground_state": {"method": "r²SCAN", "program": "dft", "energy_above_hull_meV_per_atom": 33, "magnetic_order": "ferromagnetic"}, "notes_on_the_results": {"notes": ["At Ir the calculation gives a contact hyperfine field of −67.4 T, counted as positive along the crystal's net spin moment.", "By Löwdin's projections, Ir's d orbitals hold 6.72 electrons. These counts move charge from anions to cations, so they compare only between sites with like neighbours, and to about 0.03 electron.", "The remaining notes are on the crystal's structure and ground state.", "The crystal lies 33 meV per atom above another structure of this formula, one from the Materials Project in space group P2_1/c.", "The Ir ions lie on a symmetry axis and, by a rough count from the net moment, may have their d level partly filled. Uniform strains that split it led to no clearly lower state, but no run started from a Jahn–Teller distortion that alternates from ion to ion. So r²SCAN could have missed a gap that needs such a distortion, or an order of the orbitals or charges.", "Spin–orbit coupling takes the ground state's density of states at the Fermi level from 0.28 to 0.22 per eV per atom.", "By the formula's charges, its Ir has four 5d electrons, and in an octahedron spin–orbit coupling usually leaves such an ion with no moment (J = 0). So the real crystal may well have no moments on Ir, and no order of them. In our tests K₂OsBr₆ and Ba₂YIrO₆ kept their moments even with the coupling, though both are really non-magnetic (Warzanowski et al., doi:10.1103/PhysRevB.108.125120, 2023; and Hammerath et al., arXiv:1707.06027, 2017)."]}, "run_times": {"this_property": ["r²SCAN single point with electric field gradients, 2 runs (10 atoms, spin-polarised, 800 eV cutoff): 31 s (11×11×11 k-mesh) and 62 s (14×14×14 k-mesh) on 16 vCPUs (AMD EPYC).", "r²SCAN single point (10 atoms, 1,024 k-points, spin-polarised): 27 s on 4 vCPUs (AMD EPYC).", "Together these used 27 vCPU-minutes."]}}